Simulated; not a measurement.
{"series": "Exchange of X in LaX3 with H2O, in the gas", "what_changes": "the ligand X", "about": "These values are gathered from the members' own records, and the series may have further members that aren't given here. A pair of members is compared in the methods that have both. The methods disagree on it if two put it in opposite orders, each by more than any stated margin, and it's otherwise too close to tell if one is within that margin. Signs are counted likewise. A percentage is null where the mean size is within the margin. Agreement between methods doesn't show that they're right.", "quantities": [{"quantity": "the reaction's enthalpy at 298 K, in kJ/mol", "methods_and_checks": ["Single points, in Gaussian bases, on PBE0-D3(BJ) structures, with shared vibrational and spin–orbit terms. CCSD(T) is in a triple-zeta basis, with MP2's correction to quadruple zeta. A member may never have been made. The check that follows covers only the members that are marked as within it. On 30 measured exchange enthalpies (nearly all the mean, per ligand, of replacing all of a centre's halides, methyls or hydrides with HF or water), ωB97M-V is off by a mean of 5 kJ/mol (11%), and passes the marks that were set beforehand."], "members": [{"member": "LaCp3 (X = Cp)", "ωB97M-V": 53.0, "PBE0-D3(BJ)": 53.4, "r²SCAN-D4": 47.2, "ωB97M(2)": 58.0, "CCSD(T)": 56.0}, {"member": "La(iPrCp)3 (X = iPrCp, isopropylcyclopentadienyl)", "ωB97M-V": 53.5, "PBE0-D3(BJ)": 51.8, "r²SCAN-D4": 42.3, "ωB97M(2)": 56.9}, {"member": "LaH3 (X = H)", "ωB97M-V": -185.8, "PBE0-D3(BJ)": -178.3, "r²SCAN-D4": -190.7, "ωB97M(2)": -188.9, "CCSD(T)": -184.2}, {"member": "LaMe3 (X = Me)", "ωB97M-V": -201.5, "PBE0-D3(BJ)": -191.6, "r²SCAN-D4": -199.6, "ωB97M(2)": -203.3, "CCSD(T)": -196.9}, {"member": "LaEt3 (X = Et)", "ωB97M-V": -193.5, "PBE0-D3(BJ)": -182.6, "r²SCAN-D4": -188.6, "ωB97M(2)": -194.0, "CCSD(T)": -188.8}, {"member": "LaF3 (X = F)", "ωB97M-V": 61.2, "PBE0-D3(BJ)": 61.4, "r²SCAN-D4": 65.3, "ωB97M(2)": 59.9, "CCSD(T)": 55.7}, {"member": "LaCl3 (X = Cl)", "ωB97M-V": 38.7, "PBE0-D3(BJ)": 44.8, "r²SCAN-D4": 42.3, "ωB97M(2)": 39.2, "CCSD(T)": 41.0}, {"member": "LaBr3 (X = Br)", "ωB97M-V": 38.5, "PBE0-D3(BJ)": 47.3, "r²SCAN-D4": 43.4, "ωB97M(2)": 44.1, "CCSD(T)": 44.7}, {"member": "LaI3 (X = I)", "ωB97M-V": 22.8, "PBE0-D3(BJ)": 35.0, "r²SCAN-D4": 29.3, "ωB97M(2)": 32.2, "CCSD(T)": 33.9}, {"member": "La(NMe2)3 (X = NMe2, dimethylamido)", "ωB97M-V": -75.4, "PBE0-D3(BJ)": -66.1, "r²SCAN-D4": -70.4, "ωB97M(2)": -72.5, "CCSD(T)": -67.0}, {"member": "La(NEtMe)3 (X = NEtMe, ethylmethylamido)", "ωB97M-V": -77.2, "PBE0-D3(BJ)": -69.9, "r²SCAN-D4": -72.5, "ωB97M(2)": -75.5, "CCSD(T)": -70.0}, {"member": "La(NEt2)3 (X = NEt2, diethylamido)", "ωB97M-V": -72.4, "PBE0-D3(BJ)": -67.5, "r²SCAN-D4": -72.2, "ωB97M(2)": -71.2, "CCSD(T)": -65.8}, {"member": "La(OMe)3 (X = OMe, methoxo)", "ωB97M-V": 4.3, "PBE0-D3(BJ)": 7.5, "r²SCAN-D4": 7.4, "ωB97M(2)": 5.7, "CCSD(T)": 6.7}, {"member": "La(OEt)3 (X = OEt, ethoxo)", "ωB97M-V": 4.9, "PBE0-D3(BJ)": 8.6, "r²SCAN-D4": 7.9, "ωB97M(2)": 7.0, "CCSD(T)": 8.9}, {"member": "La(OiPr)3 (X = OiPr, isopropoxo)", "ωB97M-V": 6.4, "PBE0-D3(BJ)": 10.8, "r²SCAN-D4": 9.4, "ωB97M(2)": 9.2, "CCSD(T)": 11.8}, {"member": "La(OtBu)3 (X = OtBu, tert-butoxo)", "ωB97M-V": 7.9, "PBE0-D3(BJ)": 12.1, "r²SCAN-D4": 10.3, "ωB97M(2)": 11.2, "CCSD(T)": 14.0}, {"member": "La(acac)3 (X = acac, acetylacetonato)", "ωB97M-V": 83.2, "PBE0-D3(BJ)": 76.4, "r²SCAN-D4": 76.7, "ωB97M(2)": 85.3}, {"member": "La(hfac)3 (X = hfac, hexafluoroacetylacetonato)", "ωB97M-V": 95.7, "PBE0-D3(BJ)": 89.8, "r²SCAN-D4": 90.7, "ωB97M(2)": 98.3}, {"member": "La(Me-amd)3 (X = Me-amd, N,N'-dimethylacetamidinato)", "ωB97M-V": 4.7, "PBE0-D3(BJ)": 7.7, "r²SCAN-D4": 3.8, "ωB97M(2)": 8.9}, {"member": "La(iPr-fmd)3 (X = iPr-fmd, N,N'-diisopropylformamidinato)", "ωB97M-V": 29.9, "PBE0-D3(BJ)": 30.0, "r²SCAN-D4": 22.5, "ωB97M(2)": 32.5}, {"member": "La(iPr-amd)3 (X = iPr-amd, N,N'-diisopropylacetamidinato)", "ωB97M-V": 26.9, "PBE0-D3(BJ)": 21.7, "r²SCAN-D4": 17.2, "ωB97M(2)": 26.5}, {"member": "La(dmap)3 (X = dmap, 1-dimethylamino-2-propoxo)", "ωB97M-V": 48.2, "PBE0-D3(BJ)": 46.0, "r²SCAN-D4": 44.9, "ωB97M(2)": 50.1}], "agreement": {"margin": 4.0, "all methods": {"on_each_member's_sign": {"agree": 21, "disagree": 0, "too_close_to_tell": 1}, "on_each_pair's_order": {"agree": 203, "disagree": 2, "too_close_to_tell": 26}}, "PBE0-D3(BJ) against ωB97M-V": {"on_each_member's_sign": {"agree": 22, "disagree": 0}, "on_each_pair's_order": {"agree": 211, "disagree": 2, "too_close_to_tell": 18}, "mean_difference": 3.38, "mean_absolute_difference_as_percent_of_the_mean_size": 8.5, "mean_absolute_difference_in_changes_between_members_as_percent_of_their_mean_size": 6.9}, "r²SCAN-D4 against ωB97M-V": {"on_each_member's_sign": {"agree": 21, "disagree": 0, "too_close_to_tell": 1}, "on_each_pair's_order": {"agree": 205, "disagree": 2, "too_close_to_tell": 24}, "mean_difference": -0.336, "mean_absolute_difference_as_percent_of_the_mean_size": 7.4, "mean_absolute_difference_in_changes_between_members_as_percent_of_their_mean_size": 6.6}, "ωB97M(2) against ωB97M-V": {"on_each_member's_sign": {"agree": 22, "disagree": 0}, "on_each_pair's_order": {"agree": 212, "disagree": 1, "too_close_to_tell": 18}, "mean_difference": 2.07, "mean_absolute_difference_as_percent_of_the_mean_size": 4.3, "mean_absolute_difference_in_changes_between_members_as_percent_of_their_mean_size": 3.2}, "CCSD(T) against ωB97M-V": {"on_each_member's_sign": {"agree": 15, "disagree": 0}, "on_each_pair's_order": {"agree": 95, "disagree": 0, "too_close_to_tell": 10}, "mean_difference": 4.54, "mean_absolute_difference_as_percent_of_the_mean_size": 7.6, "mean_absolute_difference_in_changes_between_members_as_percent_of_their_mean_size": 4.0}}}, {"quantity": "the saddle point's enthalpy over the separate reactants at 298 K, in kJ/mol", "methods_and_checks": ["Single points, in Gaussian bases, on PBE0-D3(BJ) structures, with shared vibrational and spin–orbit terms. CCSD(T) is in a triple-zeta basis, with MP2's correction to quadruple zeta. A member may never have been made. The check that follows covers only the members that are marked as within it. A check on 9 measured activation energies (of β-hydride elimination from alkyls of B, Al and Ga, and of the decay of SiH4, Si2H6 and GeH4) missed its marks, as only 5 gave a saddle in PBE0. With ωB97M-V added for such saddles, 9 of the same cases give one, and ωB97M-V is off by a mean of 10 kJ/mol (6.3%), and most on Si2H6, whose saddle lies under its products. Its changes between like molecules are 83% off, and too few are clear for a verdict. Any complex of the two reactants isn't calculated here. Where a Lewis acid meets a base such as NH3 or H2O, the barrier from their complex can be higher by 100 kJ/mol or more."], "members": [{"member": "LaCp3 (X = Cp)", "note": "In enthalpy the saddle lies below the separate products, so parting those takes more than this barrier.", "ωB97M-V": 33.9, "PBE0-D3(BJ)": 27.7, "r²SCAN-D4": 12.1, "ωB97M(2)": 36.2, "CCSD(T)": 36.7}, {"member": "La(iPrCp)3 (X = iPrCp, isopropylcyclopentadienyl)", "note": "In enthalpy the saddle lies below the separate products, so parting those takes more than this barrier.", "ωB97M-V": 35.1, "PBE0-D3(BJ)": 27.0, "r²SCAN-D4": 11.7, "ωB97M(2)": 36.0}, {"member": "LaH3 (X = H)", "note": "The saddle lies below the separate reactants, which first bind to each other.", "ωB97M-V": -95.2, "PBE0-D3(BJ)": -99.1, "r²SCAN-D4": -105.9, "ωB97M(2)": -96.4, "CCSD(T)": -91.9}, {"member": "LaMe3 (X = Me)", "note": "The saddle lies below the separate reactants, which first bind to each other.", "ωB97M-V": -79.3, "PBE0-D3(BJ)": -79.0, "r²SCAN-D4": -82.4, "ωB97M(2)": -78.1, "CCSD(T)": -74.6}, {"member": "LaEt3 (X = Et)", "note": "The saddle lies below the separate reactants, which first bind to each other.", "ωB97M-V": -65.3, "PBE0-D3(BJ)": -63.5, "r²SCAN-D4": -68.0, "ωB97M(2)": -64.1, "CCSD(T)": -63.7}, {"member": "LaI3 (X = I)", "note": "The saddle lies below the separate reactants, which first bind to each other. In enthalpy the saddle lies below the separate products, so parting those takes more than this barrier.", "ωB97M-V": -14.9, "PBE0-D3(BJ)": -4.6, "r²SCAN-D4": -9.2, "ωB97M(2)": -8.9, "CCSD(T)": -9.3}, {"member": "La(NEtMe)3 (X = NEtMe, ethylmethylamido)", "note": "PBE0-D3(BJ) gave no saddle here that could be followed down to both sides, so for this barrier the structures and vibrations of the saddle and the reactants are ωB97M-V's. The saddle lies below the separate reactants, which first bind to each other. In enthalpy the saddle lies below the separate products, so parting those takes more than this barrier.", "ωB97M-V": -81.0, "PBE0-D3(BJ)": -81.2, "r²SCAN-D4": -82.0, "ωB97M(2)": -79.7, "CCSD(T)": -79.4}, {"member": "La(OMe)3 (X = OMe, methoxo)", "note": "The saddle lies below the separate reactants, which first bind to each other. In enthalpy the saddle lies below the separate products, so parting those takes more than this barrier.", "ωB97M-V": -63.3, "PBE0-D3(BJ)": -63.9, "r²SCAN-D4": -65.5, "ωB97M(2)": -63.4, "CCSD(T)": -65.4}, {"member": "La(OEt)3 (X = OEt, ethoxo)", "note": "The saddle lies below the separate reactants, which first bind to each other. In enthalpy the saddle lies below the separate products, so parting those takes more than this barrier.", "ωB97M-V": -64.5, "PBE0-D3(BJ)": -64.9, "r²SCAN-D4": -65.8, "ωB97M(2)": -64.0, "CCSD(T)": -65.5}, {"member": "La(OiPr)3 (X = OiPr, isopropoxo)", "note": "The saddle lies below the separate reactants, which first bind to each other. In enthalpy the saddle lies below the separate products, so parting those takes more than this barrier.", "ωB97M-V": -65.2, "PBE0-D3(BJ)": -64.9, "r²SCAN-D4": -65.8, "ωB97M(2)": -64.2, "CCSD(T)": -65.4}, {"member": "La(OtBu)3 (X = OtBu, tert-butoxo)", "note": "The saddle lies below the separate reactants, which first bind to each other. In enthalpy the saddle lies below the separate products, so parting those takes more than this barrier.", "ωB97M-V": -65.4, "PBE0-D3(BJ)": -65.0, "r²SCAN-D4": -66.0, "ωB97M(2)": -63.8}, {"member": "La(Me-amd)3 (X = Me-amd, N,N'-dimethylacetamidinato)", "note": "The saddle lies below the separate reactants, which first bind to each other. In enthalpy the saddle lies below the separate products, so parting those takes more than this barrier.", "ωB97M-V": -67.0, "PBE0-D3(BJ)": -67.5, "r²SCAN-D4": -75.7, "ωB97M(2)": -65.2}, {"member": "La(iPr-fmd)3 (X = iPr-fmd, N,N'-diisopropylformamidinato)", "note": "The saddle lies below the separate reactants, which first bind to each other. In enthalpy the saddle lies below the separate products, so parting those takes more than this barrier.", "ωB97M-V": -59.6, "PBE0-D3(BJ)": -59.6, "r²SCAN-D4": -69.8, "ωB97M(2)": -56.2}, {"member": "La(iPr-amd)3 (X = iPr-amd, N,N'-diisopropylacetamidinato)", "note": "The saddle lies below the separate reactants, which first bind to each other. In enthalpy the saddle lies below the separate products, so parting those takes more than this barrier.", "ωB97M-V": -64.3, "PBE0-D3(BJ)": -63.8, "r²SCAN-D4": -73.9, "ωB97M(2)": -61.7}, {"member": "La(dmap)3 (X = dmap, 1-dimethylamino-2-propoxo)", "note": "The saddle lies below the separate reactants, which first bind to each other. In enthalpy the saddle lies below the separate products, so parting those takes more than this barrier.", "ωB97M-V": -61.4, "PBE0-D3(BJ)": -59.0, "r²SCAN-D4": -64.8, "ωB97M(2)": -59.0}], "agreement": {"margin": 4.0, "all methods": {"on_each_member's_sign": {"agree": 15, "disagree": 0}, "on_each_pair's_order": {"agree": 70, "disagree": 1, "too_close_to_tell": 34}}, "PBE0-D3(BJ) against ωB97M-V": {"on_each_member's_sign": {"agree": 15, "disagree": 0}, "on_each_pair's_order": {"agree": 73, "disagree": 0, "too_close_to_tell": 32}, "mean_difference": -0.26, "mean_absolute_difference_as_percent_of_the_mean_size": 3.9, "mean_absolute_difference_in_changes_between_members_as_percent_of_their_mean_size": 11.1}, "r²SCAN-D4 against ωB97M-V": {"on_each_member's_sign": {"agree": 15, "disagree": 0}, "on_each_pair's_order": {"agree": 70, "disagree": 0, "too_close_to_tell": 35}, "mean_difference": -6.24, "mean_absolute_difference_as_percent_of_the_mean_size": 11.5, "mean_absolute_difference_in_changes_between_members_as_percent_of_their_mean_size": 23.2}, "ωB97M(2) against ωB97M-V": {"on_each_member's_sign": {"agree": 15, "disagree": 0}, "on_each_pair's_order": {"agree": 74, "disagree": 0, "too_close_to_tell": 31}, "mean_difference": 1.66, "mean_absolute_difference_as_percent_of_the_mean_size": 3.0, "mean_absolute_difference_in_changes_between_members_as_percent_of_their_mean_size": 4.7}, "CCSD(T) against ωB97M-V": {"on_each_member's_sign": {"agree": 9, "disagree": 0}, "on_each_pair's_order": {"agree": 29, "disagree": 0, "too_close_to_tell": 7}, "mean_difference": 1.81, "mean_absolute_difference_as_percent_of_the_mean_size": 4.1, "mean_absolute_difference_in_changes_between_members_as_percent_of_their_mean_size": 7.5}}}]}